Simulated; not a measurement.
{"formula": "BaP3", "space_group": "C2/m", "property": "elastic stiffness", "method": {"name": "r²SCAN, from the stresses under strains of about 1% with the atoms relaxed, at 0 K", "program": "dft", "known_error": "In our tests of r²SCAN on semiconductors and insulators without moments, the bulk modulus was typically 6% from the measured one (167 crystals), and the shear modulus 4%, mostly too high (57). The strained cells have tetrahedra with Blöchl's correction."}, "notes": ["The constants are the independent ones, in Voigt's notation, with x along a and y in the plane of a and b.", "The first three moduli are a polycrystal's, as Hill's means of Reuss's and Voigt's bounds, and they give the sound speeds and the Debye temperature. The hydrostatic bulk modulus is a single crystal's, in the limit of zero pressure. The minimum conductivity is Cahill's estimate of what vibrations alone would carry in the same solid fully disordered, at high temperature, and isn't the crystal's.", "An elastically stable crystal can still have unstable vibrations.", "The remaining notes are on the crystal's structure and ground state.", "A crystal with this formula and space group has been made, but this one began from another, predicted structure, and needn't have the same arrangement of atoms."], "caution": "The crystal's structure or ground state is in some doubt; see the notes after the results.", "structure": {"cell": {"a": 9.752, "b": 7.433, "c": 5.946, "beta": 113.72}, "sites": [["Ba", "4i", 0.1615, 0, 0.3522], ["P", "4i", 0.4787, 0, 0.1759], ["P", "8j", 0.1412, 0.2482, 0.8345]], "relaxed_in": "r²SCAN", "starting_structure": "a calculated one from the Alexandria database"}, "values": {"bulk_modulus_GPa": 46.4, "shear_modulus_GPa": 26.1, "young_modulus_GPa": 65.9, "poisson_ratio": 0.26, "elastically_stable": true, "elastic_constants_GPa": {"C11": 96.1, "C12": 33.5, "C13": 35.6, "C22": 89.8, "C23": 23.4, "C33": 59.7, "C44": 18.8, "C55": 31.4, "C66": 35.4, "C15": -5.4, "C25": 1.5, "C35": 2.0, "C46": 3.1}, "density_g_per_cm3": 3.88, "hydrostatic_bulk_modulus_GPa": 44.9, "bulk_modulus_bounds_GPa": [44.9, 47.8], "shear_modulus_bounds_GPa": [24.9, 27.3], "universal_anisotropy_index": 0.56, "bulk_over_shear_modulus": 1.78, "young_moduli_along_x_y_z_GPa": [68.7, 75.3, 44.6], "linear_compressibilities_along_x_y_z_per_TPa": [3.61, 6.67, 12.0], "longitudinal_sound_speed_km_per_s": 4.58, "transverse_sound_speed_km_per_s": 2.6, "mean_sound_speed_km_per_s": 2.89, "debye_temperature_K": 295, "minimum_lattice_thermal_conductivity_W_per_m_K": 0.64}, "ground_state": {"method": "r²SCAN", "program": "dft", "energy_above_hull_meV_per_atom": 34, "magnetic_order": "none"}, "notes_on_the_results": {"notes": ["The remaining notes are on the crystal's structure and ground state.", "The crystal lies 34 meV per atom above another structure of this formula, one from the Materials Project in space group C2/m too but with its atoms arranged differently.", "In r²SCAN, a gap as narrow as this crystal's is often half the real one, or less."]}, "run_times": {"this_property": ["r²SCAN relaxation in a fixed cell for the elastic constants, 8 runs (8 atoms, 1,452 k-points): from 18 s (5 steps) to 48 s (6 steps) on 16 vCPUs, summing to 3.7 min."]}}